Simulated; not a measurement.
{"formula": "Mg2Cu9In", "space_group": "R-3m", "property": "optical response and colour of a metal", "method": {"name": "r²SCAN", "program": "dft", "known_error": "In our tests on 21 metals, its reflectance near 633 nm missed the measured one by 4 percentage points in the median, but by 19 to 28 in copper, TiN and AuAl₂, and in an earlier test by 38 in VN."}, "notes": ["The spectrum is that of independent particles, without local fields or spin–orbit coupling. The free electrons' damping isn't calculated, but taken as 0.1 eV. The transitions between bands are smeared by 0.1 eV, and their lifetimes, which would smooth peaks and dips, are left out.", "A reflectance is a flat surface's at normal incidence, and the colour is that of its mirror reflection in daylight. They and ε are means over polarisations. The film is free-standing and has that mean ε, and the sunlight is AM1.5G. The sphere is far smaller than the wavelength, and a value for a range is a mean over photon energy.", "r²SCAN puts the filled d bands of Cu too high, so any transitions from them begin too low, in a true metal by some tenths of an eV.", "The lowest plasmon is taken as the first energy at which ε₁ rises through zero with an ε₂ under 2, or under 5 if that zero is sharp. The strongest peak of energy loss can lie far higher. Over 8 eV ε₁ often grazes zero, so the plasmon can be many eV wide, and another zero could have counted. Its energy hasn't been tested against measurement."], "values": {"unscreened_plasma_energy_of_free_electrons_eV": 6.84, "least_unscreened_plasma_energy_over_polarisations_eV": 6.69, "polarisation_of_plasmon_and_onset": "none, as they are those of the mean ε", "lowest_plasmon_eV": 10.94, "interband_onset_eV": null, "reflectance_percent": {"450 nm": 61, "550 nm": 69, "633 nm": 78, "650 nm": 80}, "permittivity_at_633_nm": {"ε1": -14, "ε2": 8.2}, "interband_ε2": {"0.5 eV": 123, "0.75 eV": 44, "1 eV": 25, "1.25 eV": 14, "1.5 eV": 7.6, "2 eV": 7.7, "3 eV": 8.2, "5 eV": 4.8}, "plasmonic_quality_−ε1/ε2_at_633_nm": 1.7, "colour_CIELAB": {"L*": 87, "a*": 4, "b*": 7, "C*": 9}, "sunlight_absorbed_by_an_opaque_piece_percent": 19, "daylight_through_a_10_nm_film_percent": 38, "width_of_hyperbolic_range_eV": 0.0, "absorption_of_a_small_sphere_in_water_um2_per_um3": {"400 to 700 nm": 22, "700 to 1350 nm": 1.5}, "mean_interband_ε2_from_800_to_2500_nm": 33}, "structure": {"cell": {"a": 4.89, "c": 24.118}, "sites": [["Mg", "6c", 0, 0, 0.3565], ["Cu", "3a", 0, 0, 0], ["Cu", "6c", 0, 0, 0.1667], ["Cu", "18h", 0.1652, 0.8348, 0.7485], ["In", "3b", 0, 0, 0.5]], "relaxed_in": "r²SCAN", "starting_structure": "a calculated one from the Alexandria database"}, "ground_state": {"method": "r²SCAN", "program": "dft", "energy_above_hull_meV_per_atom": 61, "magnetic_order": "none"}, "notes_on_the_results": {"notes": ["The free electrons' plasma energy is 6.84 eV (6.7 across c and 7.1 along c). With the transitions between bands, the lowest plasmon lies at 10.94 eV, where the mean ε₁ rises through zero and ε₂, with the free electrons' part, is 1.4.", "Up to 8 eV, the mean ε₂ of the transitions between bands has a local peak of 9.3 at 2.6 eV. It is already over 1 at 0.3 eV, the lowest energy that is looked at, so no onset is given. A clear window, in which it stays under 1 just above the plasmon, is looked for only where the plasmon lies under 5 eV.", "At 633 nm, depending on the polarisation, it reflects 78% across c and 80% along c, a contrast of 3 points by the unrounded values.", "The absorption of a small sphere of it in water has no strong, clear peak between 0.5 and 5 eV, but rises to 110 μm² per μm³ by 5 eV. The sphere's plasmon needs ε₁ near −3.5 and a small ε₂."]}, "run_times": {"this_property": ["r²SCAN single point with independent-particle optics (12 atoms, 392 k-points, 156 bands, k·p interpolation between the k-points): 69 s on 4 vCPUs (AMD EPYC)."]}}